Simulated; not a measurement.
{"material": "amorphous La₀.₆Zr₀.₄O₁.₇ on Si", "family": "amorphous insulators on silicon, germanium and other cubic channels", "design": {"channel": "Si", "host": "La", "guest": "Zr", "share": 0.4, "nitrogen": 0}, "what": "one cell of amorphous La₀.₆Zr₀.₄O₁.₇", "formula": "La22Zr15O63", "method": "Quenched from the melt with the learned potential PET-MAD, which also gave the vibrations, and relaxed with its cell in r²SCAN (our DFT code). The gap with vibrations is from one snapshot, so its difference from the gap at rest is noisy. A gap is at Γ. It passes over one filled level for every 20 anions, and up to as many empty ones that are spread over fewer than ten atoms. The optical permittivity is from r²SCAN in VASP.", "check_against_measurements": {"summary": "This method failed its check, against internal photoemission from one group on 12 channels and photoemission from seven groups on silicon. Between channels, a change in the insulator's conduction edge over the channel's valence edge was 0.68 eV off (root mean square), where 0.5 was allowed and predicting no change gives 0.70. A change of insulator was 0.69 eV off for electrons, against 0.64, and 0.87 for holes, against 0.92. Without silica, both were about twice as far off as predicting no change. Against internal photoemission, the conduction edges of insulators other than silica lay 0.5 eV too low on silicon, on average, and 0.5 eV too high on germanium. Barriers for holes were 0.7 eV too high on average, and Al₂O₃'s and HfO₂'s on silicon 0.9 to 2.3 eV too high. Nine of the alloy channels weren't compared, SiGe among them. The channel's gap, which the barrier for electrons subtracts, is unchecked, as are the density, the permittivity and the bonds.", "properties": {}}, "caveats": ["By our own rule, a cell is partly crystallised if its cations' strongest Bragg peak is over half a perfect crystal's. Glassy ones have 0.15 to 0.4 of it, and some lie between.", "The hybrid's gaps of these glasses can miss those of real films by about 2 eV either way. Silica's is 9.9 eV against a measured 8.9 (Afanas'ev and Stesmans, 2000)."], "quench_ps": 13.8, "partly_crystallised": false, "density_g_cm3": 5.628, "optical_permittivity_zz": 4.161, "gap_ev": {"r2scan": 4.139, "hse06": 5.177, "dielectric_dependent_pbe0": 5.841, "dielectric_dependent_pbe0_with_vibrations": 5.608}, "cations": {"La": {"anions_around": 6.818, "median_bond_angstrom": 2.491}, "Zr": {"anions_around": 6.067, "median_bond_angstrom": 2.107}}, "largest_force_left_ev_angstrom": 0.023, "structure_from_learned_potential": {"lattice_angstrom": [[11.706, 0.0, 0.0], [0.0, 11.706, 0.0], [0.0, 0.0, 11.706]], "sites_fractional": [["La", 0.2542, 0.3803, 0.9545], ["O", 0.2428, 0.7379, 0.1985], ["O", 0.7048, 0.3328, 0.9624], ["Zr", 0.8104, 0.4631, 0.5799], ["La", 0.1188, 0.6318, 0.4186], ["Zr", 0.1911, 0.3309, 0.3052], ["Zr", 0.3363, 0.8524, 0.3366], ["La", 0.3531, 0.0866, 0.1282], ["O", 0.2063, 0.1975, 0.1977], ["O", 0.9592, 0.9349, 0.2759], ["O", 0.6867, 0.6186, 0.1858], ["La", 0.2459, 0.6355, 0.7905], ["O", 0.4724, 0.394, 0.8834], ["O", 0.8401, 0.1696, 0.6164], ["O", 0.4333, 0.8985, 0.0875], ["Zr", 0.9951, 0.7149, 0.6708], ["La", 0.6178, 0.8069, 0.1855], ["O", 0.232, 0.4364, 0.7662], ["La", 0.0475, 0.5599, 0.0822], ["Zr", 0.7592, 0.7496, 0.5563], ["O", 0.1587, 0.7065, 0.6083], ["O", 0.2215, 0.2157, 0.4577], ["O", 0.0595, 0.3997, 0.9697], ["O", 0.4804, 0.9394, 0.7462], ["Zr", 0.3911, 0.1741, 0.4607], ["La", 0.4066, 0.133, 0.7591], ["O", 0.1983, 0.4623, 0.1958], ["O", 0.2307, 0.0462, 0.769], ["Zr", 0.8786, 0.2975, 0.268], ["La", 0.2795, 0.4259, 0.5732], ["La", 0.9025, 0.4309, 0.8547], ["O", 0.4192, 0.55, 0.6486], ["Zr", 0.6829, 0.114, 0.2257], ["O", 0.0245, 0.7897, 0.038], ["La", 0.12, 0.0613, 0.3315], ["La", 0.3796, 0.5581, 0.2219], ["O", 0.5301, 0.4939, 0.3481], ["La", 0.5549, 0.419, 0.7089], ["O", 0.9167, 0.6174, 0.5412], ["O", 0.5357, 0.1885, 0.1528], ["La", 0.4935, 0.6433, 0.4854], ["O", 0.3608, 0.2046, 0.9665], ["O", 0.6821, 0.01, 0.0829], ["O", 0.7376, 0.4917, 0.7388], ["O", 0.7159, 0.9457, 0.5427], ["Zr", 0.5387, 0.341, 0.28], ["La", 0.6438, 0.551, 0.0144], ["O", 0.3436, 0.0262, 0.3298], ["O", 0.8363, 0.1697, 0.1518], ["O", 0.4126, 0.2824, 0.6006], ["O", 0.003, 0.6742, 0.2582], ["O", 0.913, 0.8513, 0.527], ["Zr", 0.5417, 0.2765, 0.9901], ["O", 0.0457, 0.8714, 0.7447], ["O", 0.764, 0.9537, 0.8537], ["Zr", 0.6979, 0.1813, 0.5205], ["La", 0.5821, 0.9247, 0.9169], ["O", 0.7617, 0.7724, 0.3728], ["O", 0.3069, 0.5876, 0.4166], ["O", 0.5017, 0.4113, 0.1215], ["O", 0.3983, 0.8401, 0.4957], ["O", 0.3676, 0.3229, 0.3355], ["O", 0.6745, 0.7567, 0.9857], ["O", 0.5757, 0.1356, 0.8933], ["O", 0.7011, 0.5883, 0.5059], ["O", 0.1247, 0.4286, 0.4451], ["La", 0.0119, 0.2554, 0.5389], ["O", 0.4637, 0.6627, 0.0594], ["La", 0.7984, 0.1291, 0.9573], ["La", 0.8824, 0.99, 0.6906], ["O", 0.1768, 0.9564, 0.1321], ["La", 0.8147, 0.579, 0.3178], ["O", 0.9184, 0.443, 0.1985], ["La", 0.1974, 0.9336, 0.606], ["O", 0.5796, 0.1083, 0.6162], ["O", 0.8648, 0.3809, 0.4314], ["O", 0.4641, 0.7423, 0.2954], ["Zr", 0.3281, 0.7622, 0.0438], ["O", 0.8506, 0.5766, 0.9781], ["O", 0.2458, 0.592, 0.9861], ["Zr", 0.0732, 0.827, 0.1959], ["O", 0.1687, 0.8517, 0.3794], ["O", 0.0292, 0.2405, 0.3329], ["O", 0.372, 0.0448, 0.5695], ["O", 0.6698, 0.9615, 0.304], ["O", 0.8008, 0.1219, 0.3803], ["O", 0.5944, 0.7728, 0.6047], ["O", 0.828, 0.7603, 0.7179], ["La", 0.1218, 0.9679, 0.912], ["O", 0.5557, 0.1848, 0.3864], ["O", 0.0583, 0.0526, 0.5323], ["La", 0.8566, 0.7662, 0.9189], ["O", 0.9467, 0.3976, 0.6637], ["O", 0.0268, 0.6245, 0.8077], ["O", 0.2727, 0.8131, 0.8926], ["Zr", 0.5311, 0.9359, 0.5882], ["O", 0.9664, 0.078, 0.8711], ["O", 0.7048, 0.309, 0.2682], ["Zr", 0.8253, 0.9368, 0.3926], ["O", 0.6729, 0.3444, 0.5635]]}, "structure_after_r2scan": {"lattice_angstrom": [[11.459, -0.086, 0.111], [-0.086, 11.887, -0.213], [0.111, -0.213, 11.771]], "sites_fractional": [["La", 0.2591, 0.3885, 0.9541], ["O", 0.237, 0.7344, 0.1985], ["O", 0.7196, 0.319, 0.9589], ["Zr", 0.8159, 0.4638, 0.5934], ["La", 0.1113, 0.6193, 0.4063], ["Zr", 0.1959, 0.3304, 0.3068], ["Zr", 0.3443, 0.8631, 0.3113], ["La", 0.3566, 0.087, 0.1227], ["O", 0.2162, 0.1975, 0.1986], ["O", 0.955, 0.9342, 0.281], ["O", 0.6889, 0.6215, 0.1696], ["La", 0.2354, 0.6387, 0.7859], ["O", 0.4941, 0.3989, 0.8829], ["O", 0.8358, 0.1658, 0.6237], ["O", 0.4169, 0.8886, 0.1306], ["Zr", 0.9942, 0.7197, 0.6549], ["La", 0.6161, 0.8022, 0.1757], ["O", 0.2383, 0.4395, 0.7703], ["La", 0.0384, 0.5536, 0.0951], ["Zr", 0.7481, 0.7463, 0.5611], ["O", 0.16, 0.7079, 0.5943], ["O", 0.2281, 0.2196, 0.4588], ["O", 0.0603, 0.3975, 0.9735], ["O", 0.4867, 0.9565, 0.7356], ["Zr", 0.4033, 0.177, 0.463], ["La", 0.4085, 0.139, 0.7563], ["O", 0.2009, 0.4583, 0.1976], ["O", 0.2372, 0.0427, 0.7755], ["Zr", 0.8786, 0.2946, 0.2813], ["La", 0.2764, 0.426, 0.5703], ["La", 0.8978, 0.4089, 0.8624], ["O", 0.4022, 0.5697, 0.6479], ["Zr", 0.6746, 0.0997, 0.2343], ["O", 0.024, 0.7916, 0.0379], ["La", 0.1262, 0.0624, 0.3322], ["La", 0.3842, 0.5578, 0.2202], ["O", 0.5441, 0.5062, 0.3396], ["La", 0.5474, 0.4466, 0.7037], ["O", 0.9179, 0.6056, 0.536], ["O", 0.5466, 0.1951, 0.149], ["La", 0.4787, 0.6557, 0.4826], ["O", 0.3671, 0.2141, 0.9639], ["O", 0.6706, 0.9964, 0.0899], ["O", 0.7434, 0.4964, 0.752], ["O", 0.7189, 0.94, 0.5496], ["Zr", 0.543, 0.3462, 0.2735], ["La", 0.6419, 0.5492, 0.9993], ["O", 0.356, 0.0393, 0.3249], ["O", 0.8208, 0.1733, 0.1622], ["O", 0.4148, 0.2908, 0.6035], ["O", 0.9995, 0.681, 0.2572], ["O", 0.9145, 0.8409, 0.5265], ["Zr", 0.5473, 0.2748, 0.9866], ["O", 0.0476, 0.8728, 0.7411], ["O", 0.7672, 0.9466, 0.8558], ["Zr", 0.7101, 0.1985, 0.5165], ["La", 0.5841, 0.9133, 0.9002], ["O", 0.7496, 0.7627, 0.3809], ["O", 0.3044, 0.5743, 0.4129], ["O", 0.503, 0.4104, 0.1162], ["O", 0.4025, 0.8538, 0.4783], ["O", 0.374, 0.3335, 0.3431], ["O", 0.673, 0.7487, 0.969], ["O", 0.5789, 0.1253, 0.8995], ["O", 0.688, 0.5829, 0.5282], ["O", 0.1192, 0.4243, 0.4468], ["La", 0.0164, 0.2497, 0.5447], ["O", 0.4657, 0.6641, 0.0547], ["La", 0.7953, 0.1193, 0.9679], ["La", 0.8847, 0.9897, 0.6905], ["O", 0.1771, 0.9591, 0.1363], ["La", 0.7683, 0.5585, 0.3213], ["O", 0.9326, 0.4431, 0.2329], ["La", 0.2003, 0.9317, 0.5969], ["O", 0.5694, 0.1153, 0.5756], ["O", 0.8541, 0.3415, 0.4566], ["O", 0.4631, 0.7357, 0.2943], ["Zr", 0.3224, 0.752, 0.0431], ["O", 0.8583, 0.5651, 0.9802], ["O", 0.241, 0.5966, 0.9865], ["Zr", 0.0695, 0.8274, 0.1982], ["O", 0.1769, 0.8657, 0.3714], ["O", 0.0335, 0.2369, 0.3344], ["O", 0.3626, 0.0525, 0.5673], ["O", 0.6606, 0.9516, 0.3127], ["O", 0.7972, 0.1168, 0.3782], ["O", 0.5826, 0.7798, 0.6089], ["O", 0.8239, 0.7574, 0.7151], ["La", 0.1227, 0.9678, 0.9098], ["O", 0.5685, 0.1988, 0.3719], ["O", 0.0579, 0.0513, 0.5375], ["La", 0.8659, 0.7502, 0.9107], ["O", 0.9503, 0.3945, 0.6708], ["O", 0.025, 0.6376, 0.7934], ["O", 0.2881, 0.813, 0.8942], ["Zr", 0.5296, 0.9421, 0.5749], ["O", 0.9672, 0.0805, 0.8738], ["O", 0.7149, 0.3584, 0.2757], ["Zr", 0.819, 0.9254, 0.3969], ["O", 0.67, 0.3512, 0.5827]]}, "run_times": ["r²SCAN and HSE06 on the channel's crystal in our DFT code (8 atoms): 26 s on 16 vCPUs (Intel Xeon).", "melt, quench and vibrations of the glass with PET-MAD, 6 runs (100 atoms): 2,197 to 2,716 s each on 4 vCPUs (AMD EPYC).", "r²SCAN relaxation of the glass in our DFT code, 6 runs (100 atoms): 167 to 1,066 s each on 16 vCPUs (AMD EPYC, Intel Xeon).", "levels of the glass in our DFT code, once with HSE06 and twice with dielectric-dependent PBE0, 6 runs (100 atoms): 274 to 711 s each on 16 vCPUs (AMD EPYC, Intel Xeon).", "melt and quench of the insulator on the channel with PET-MAD, 10 runs (212 atoms): 546 to 983 s each on 16 vCPUs (AMD EPYC, Intel Xeon).", "r²SCAN relaxation of the stack in our DFT code, 10 runs (212 atoms): 111 to 246 s each on 16 vCPUs (AMD EPYC, Intel Xeon)."]}